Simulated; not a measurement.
{"formula": "TiV3N4", "space_group": "Pm-3m", "property": "optical response and colour of a metal", "method": {"name": "r²SCAN", "program": "dft", "known_error": "In our tests on 21 metals, its reflectance near 633 nm missed the measured one by 4 percentage points in the median, but by 19 to 28 in copper, TiN and AuAl₂, and in an earlier test by 38 in VN."}, "notes": ["The spectrum is that of independent particles, without local fields or spin–orbit coupling. The free electrons' damping isn't calculated, but taken as 0.1 eV. The transitions between bands are smeared by 0.1 eV, and their lifetimes, which would smooth peaks and dips, are left out.", "A reflectance is a flat surface's at normal incidence, and the colour is that of its mirror reflection in daylight. They and ε are means over polarisations. The film is free-standing and has that mean ε, and the sunlight is AM1.5G. The sphere is far smaller than the wavelength, and a value for a range is a mean over photon energy.", "These are the figures of the magnetic order that is given, and can change much with that order. The plasma energy and colour can be far off if the moments are false. Its magnetic order, with its orbitals, has less symmetry than the structure, and so adds to any difference between polarisations. Domains, or warmth, would average that part out.", "The lowest plasmon is taken as the first energy at which ε₁ rises through zero with an ε₂ under 2, or under 5 if that zero is sharp. The strongest peak of energy loss can lie far higher. Over 8 eV ε₁ often grazes zero, so the plasmon can be many eV wide, and another zero could have counted. Its energy hasn't been tested against measurement.", "The remaining notes are on the crystal's structure and ground state.", "r²SCAN can give a metal moments that are too large, or that the real one lacks, and can choose the wrong order."], "caution": "The crystal's structure or ground state is in some doubt; see the notes after the results.", "structure": {"cell": {"a": 4.18}, "sites": [["Ti", "1a", 0, 0, 0], ["V", "3c", 0, 0.5, 0.5], ["N", "1b", 0.5, 0.5, 0.5], ["N", "3d", 0.5, 0, 0]], "relaxed_in": "r²SCAN", "starting_structure": "an ordered model of a disordered alloy, made by putting other elements into a structure from the Materials Project or the Crystallography Open Database and relaxing it with the learned potential PET-OMat"}, "values": {"unscreened_plasma_energy_of_free_electrons_eV": 2.46, "polarisation_of_plasmon_and_onset": "in the direction in which the crystal conducts best", "lowest_plasmon_eV": 12.2, "interband_onset_eV": null, "reflectance_percent": {"450 nm": 46, "550 nm": 54, "633 nm": 62, "650 nm": 62}, "permittivity_at_633_nm": {"ε1": -6.1, "ε2": 23}, "interband_ε2": {"0.5 eV": 37, "0.75 eV": 16, "1 eV": 22, "1.25 eV": 24, "1.5 eV": 32, "2 eV": 21, "3 eV": 7.9, "5 eV": 8.1}, "plasmonic_quality_−ε1/ε2_at_633_nm": 0.26, "colour_CIELAB": {"L*": 79, "a*": 2, "b*": 10, "C*": 10}, "sunlight_absorbed_by_an_opaque_piece_percent": 46, "daylight_through_a_10_nm_film_percent": 27, "width_of_hyperbolic_range_eV": null, "absorption_of_a_small_sphere_in_water_um2_per_um3": {"400 to 700 nm": 21, "700 to 1350 nm": 3.7}, "mean_interband_ε2_from_800_to_2500_nm": 24}, "ground_state": {"method": "r²SCAN", "program": "dft", "energy_above_hull_meV_per_atom": 70, "magnetic_order": "antiferromagnetic"}, "notes_on_the_results": {"notes": ["The free electrons' plasma energy is 2.46 eV (2.6 at 35° from a, 2.6 at 45° from c and 2.2 at 55° from a). The plasmon is given for light polarised in the direction in which the crystal conducts best. That polarisation's ε₁ first rises through zero at 0.74 eV, but with an ε₂ of 23 that is too damped to count as a plasmon. The lowest zero that is sharp, or has little loss, is the plasmon at 12.20 eV.", "Up to 8 eV, the mean ε₂ of the transitions between bands has local peaks of 34 at 1.6 eV and 9.4 at 5.6 eV. For light polarised in the direction in which the crystal conducts best, the ε₂ of the transitions between bands is already over 1 at 0.3 eV, the lowest energy that is looked at, so no onset is given. A clear window, in which it stays under 1 just above the plasmon, is looked for only where the plasmon lies under 5 eV.", "Between 0.5 and 5 eV, a small sphere of it in water absorbs with its most prominent peak at 3.14 eV, where its cross-section for each volume is 36 μm² per μm³ and ε is −1.3 + 7.4i for the polarisation that absorbs most. The sphere's plasmon needs ε₁ near −3.5 and a small ε₂.", "From 2.89 eV to 3.30 eV, ε₁ is negative for one polarisation and positive for another, and that is the widest of several such stretches. But to count as hyperbolic it has to be larger in size than ε₂ in both, and no such range is 0.05 eV wide. Within that stretch it comes nearest at 3.14 eV, where ε is −1.3 + 7.4i at 55° from a and 1.3 + 7.0i at 39° from b.", "The order of its spins splits polarisations that the structure makes alike, so its contrast between polarisations and any hyperbolic range may owe something to that order, and aren't given as values.", "The remaining notes are on the crystal's structure and ground state.", "In its magnetic order, a distortion strains the crystal by up to 0.5%, which is averaged out in the structure that is given."]}, "run_times": {"this_property": ["r²SCAN single point with independent-particle optics (16 atoms, 676 k-points, 92 empty bands, spin-polarised): 72 min on 16 vCPUs (AMD EPYC)."]}}